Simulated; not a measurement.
{"formula": "KNiRhF5", "space_group": "Imma", "property": "relaxed structure and formation energy", "method": {"name": "r²SCAN+U (U = 2.4 eV on Ni)", "program": "dft", "known_error": "On oxides and halides with a U in our tests, it missed measured formation enthalpies by 0.03 eV per atom and volumes by 1% on average. Its competing phases and elements may have used any of our builds. Put on one zero, their energies agreed within 0.13 meV per atom in nine of ten, but about one magnetic run in fifty ended in another state."}, "notes": ["A learned potential took the relaxation's first steps, and DFT finished it. No distortion of lower symmetry was looked for, except any that an order of spins or orbitals brings, so the crystal may be unstable against one.", "The hull is built from a list of measured and predicted phases of these elements, in the same method. Most of those were relaxed by a learned potential and then loosely by DFT, which in a few left the potential's cell as it was.", "The energies of the metals with a U, and of O₂, F₂ and Cl₂, each have a shift that is fitted to measured formation enthalpies.", "In our tests on fluorides of Cr and Co, the method favoured the metal's higher valence by about 0.2 eV per metal atom, which bears on the energy above the hull.", "The states at the Fermi level are averaged over about 0.1 eV.", "A label such as F1 counts that element's sites, in the structure's order.", "The formation energy is relative to bcc K, Ni's fitted energy, fcc Rh and F₂'s fitted energy.", "Our list of phases has no other structure of this formula, so none was compared.", "r²SCAN+U can choose the wrong magnetic order, or give one to a crystal that really has none."], "caution": "Some of these results are doubtful; see the notes after them.", "structure": {"cell": {"a": 5.504, "b": 7.465, "c": 10.825}, "sites": [["K", "4e", 0, 0.25, 0.5865], ["Ni", "4a", 0, 0, 0], ["Rh", "4c", 0.25, 0.25, 0.25], ["F", "4e", 0, 0.25, 0.9343], ["F", "16j", 0.2416, 0.0616, 0.3794]], "relaxed_in": "r²SCAN+U (U = 2.4 eV on Ni)", "before_relaxation": {"source": "a calculated one, made by putting other elements into a structure from the Materials Project or the Crystallography Open Database and relaxing it with the learned potential PET-OMat", "space_group": "Imma", "cell": {"a": 5.677, "b": 7.518, "c": 10.902}, "sites": [["K", "4e", 0, 0.25, 0.5998], ["Ni", "4a", 0, 0, 0], ["Rh", "4c", 0.25, 0.25, 0.25], ["F", "4e", 0, 0.25, 0.9318], ["F", "16j", 0.2437, 0.0608, 0.3787]]}}, "values": {"formation_energy_eV_per_atom": -2.226, "energy_above_hull_meV_per_atom": 54, "band_gap_eV": 0.0, "states_at_fermi_level_per_eV_per_atom": 0.23, "unenhanced_sommerfeld_coefficient_mJ_per_K2_per_mol_of_atoms": 0.55, "density_g_per_cm3": 4.42, "volume_Å3_per_atom": 13.9, "magnetic_order": "ferrimagnetic", "kind_of_order_is_decided_in_this_method": false, "net_moment_μB_per_formula_unit": 0.39, "dimensions_of_bonding": 3, "is_polar": false, "nearest_neighbours_Å": {"Ni–F": 1.98, "Rh–F": 1.99, "K–F": 2.7}, "neighbours": {"K": "10 F (4 at 2.70, 2 at 2.76 and 4 at 2.96 Å)", "Ni": "6 F (4 at 1.98 and 2 at 2.00 Å) [NiF₆ octahedron]", "Rh": "4 F at 1.99 Å and 2 Rh at 2.75 Å [RhF₄ square]", "F1": "2 Ni at 2.00 Å (138° apart) and 2 K at 2.76 Å", "F2": "1 Ni at 1.98 Å, 1 Rh at 1.99 Å (Ni–F–Rh 128°) and 2 K at 2.70 and 2.96 Å"}, "shortest_distances_of_other_pairs_Å": {"K–Ni": 3.45, "Ni–Rh": 3.56, "Ni–Ni": 3.73, "K–Rh": 3.89}, "lowest_mixture_of_other_formulas": [{"formula": "KNiF3", "space_group": "Pm-3m", "share_of_atoms": 0.625, "formation_energy_eV_per_atom": -2.675, "structure_is_from": "the Materials Project"}, {"formula": "RhF3", "space_group": "R-3c", "share_of_atoms": 0.333, "formation_energy_eV_per_atom": -1.827, "structure_is_from": "the Materials Project"}, {"formula": "Rh", "share_of_atoms": 0.042}], "energy_above_that_mixture_meV_per_atom": 54}, "notes_on_the_results": {"notes": ["Through its 6 F, Ni shares corners with 2 Ni (Ni–F–Ni 138°) and 4 Rh. Through its 4 F, Rh shares corners with 4 Ni. That count leaves out K.", "The magnetic order is undecided, since the lowest states are too close to rank with confidence.", "Occupations of the d shells' natural orbitals, out of 1 for each spin, with U = 2.4 eV on Ni: Ni, majority 1.00 × 3, 0.99 × 2 and minority 1.00 × 3, 0.11 × 2.", "The electrons with a U may settle in several states, and this is the lowest that a search found in this cell.", "Its electrons could fill whole bands, but these overlap the next by at least 0.83 eV.", "The crystal comes out as a metal with its U, which suits insulators: a U favours moments, and an order of charges or orbitals that would open a gap can be missed."]}, "run_times": {"relaxation_and_ground_state": ["r²SCAN+U single point, 5 runs (16 atoms): from 10 s (24 k-points, spin-polarised, light settings) to 20 s (45 k-points, spin-polarised) on 4 vCPUs (Intel Xeon), summing to 74 s.", "r²SCAN+U single point, 19 runs (spin-polarised): from 6 s (16 atoms, 144 k-points, light settings) to 2.1 min (32 atoms, 270 k-points) on 16 vCPUs (Intel Xeon), summing to 9.9 min.", "r²SCAN+U search for the lowest filling of the orbitals, 2 runs (16 atoms, 16 k-points, spin-polarised, light settings): 14 to 92 s each on 4 vCPUs (Intel Xeon).", "r²SCAN+U relaxation, 4 runs (spin-polarised): from 24 s (16 atoms, 192 k-points, 5 steps) to 2.1 min (32 atoms, 270 k-points, 4 steps) on 16 vCPUs (Intel Xeon), summing to 4.1 min.", "r²SCAN+U single point (16 atoms, 144 k-points, spin-polarised, light settings): 3.2 min on 16 vCPUs (Intel Xeon).", "r²SCAN+U single point with band energies (16 atoms, 540 k-points, bands at 261 k-points, spin-polarised): 49 s on 16 vCPUs (Intel Xeon).", "Together these used 5.0 vCPU-hours."]}}